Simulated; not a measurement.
{"material": "amorphous In₂O₃", "defect": "B in place of In", "method": "These results are calculated by density functional theory, in the hybrid HSE06 unless a key names another functional. The film is modelled by 6 periodic cells, with no surface, which were chosen from 8 for a low energy and a wide gap. First the learned potential PET-MAD-S 1.6 quenched them from the melt at about 60 K/ps, with springs to keep hot anions from pairing. r²SCAN then aged each by keeping whichever of over 100 local disturbances lowered it, and r²SCAN+rVV10 relaxed it to zero stress. Plain r²SCAN then relaxed its atoms once more. Each site is a random In atom of a cell. The film only relaxes about the defect, and isn't melted or annealed with it, so an impurity that was there during growth may be bonded otherwise. Our plane-wave PAW DFT code relaxed each charge at fixed volume and spin, first in r²SCAN (500 eV) from distorted starts and from the neighbouring charges' structures, and then in HSE06 (450 eV) from the best of those, at the k-point (¼, ¼, ¼), with Γ too for the band edges. Spin–orbit coupling and zero-point motion are left out. Charged cells have Kumagai and Oba's correction, and vertical levels that of Gake et al., both in our own code, with the film's dielectric constants from perturbation theory in r²SCAN, at Γ in one to three of its cells.", "known_error": "In our tests, mostly on vacancies, H and main-group guests in oxides and nitrides, a site's thermodynamic level in HSE06 moved by 0.05 eV in VASP at the same structures (root mean square), by 0.2 in a cell four times as large, and by 0.2 with 60% more starts, which moved a mean of six sites by 0.1. Most hardly moved, and a few by 1 eV or more. Those starts moved HSE06's vertical levels by 0.4 eV, and formation energies in both HSE06 and r²SCAN by 0.2, apart from two sites in Si₃N₄. Where we compared them, HSE06's gaps of such cells lay from about 1.5 eV under measured ones (SiO₂ and AlN) to about 1 over (Nb₂O₅), so whether a level near an edge is in a real film's gap isn't settled.", "check_against_measurements": "In HSE06, eleven vertical levels in amorphous oxides were 0.9 eV from measured absorption, photoemission and detrapping energies (root mean square), which misses our bar of 0.6, though an absorption also has the attraction that these leave out. The error in a change was 1.2 eV, against 2.1 for predicting none. HSE06's thermodynamic levels in two silicate glasses failed against redox potentials in melts: under 80% of pairs were in order, and changes were worse than predicting none. A melt compensates each charge and these cells don't, and the errors follow the defect's charge, by about 1 eV for each unit.", "definitions": "A level is the Fermi level at which two relaxed charges are equal in energy, whatever barrier lies between them. A vertical level keeps the atoms of its first charge, and has no attraction between electron and hole. Each method's edges are its own highest filled and lowest empty levels of the same cell with nothing added. They can be tail states, and they and the film's own traps can lie on the miscoordinated atoms that a fast quench leaves. U is the level at which a charge gains an electron less that at which it loses one. It is given only at sites where every carrier is on or beside the defect, and the spin on the B changes in both steps with no bond between anions made or broken, so its mean needn't be the difference of the mean levels. A carrier counts as spread if under about half of it lies in a sphere of 15 atoms' volume. So small a cell can't hold a shallow, hydrogen-like state. A state with no unpaired electron is spin-restricted. Each method has its own state of each charge, which is the lowest that it found, except that one with a spread carrier has to be 0.7 eV lower to count, and one with a carrier trapped elsewhere 0.5 eV. Charges that weren't tried can be lower, as the film itself can trap further carriers. A bond is any contact within 0.45 Å of the covalent radii's sum that no third atom bridges at over 80°. Formation energies have the Fermi level at the method's own valence edge, and exchange atoms with α-rhombohedral B and tetragonal In. They leave out what the glass itself gained, where undoing the defect shows a gain. If the B held all the change, its formal valence would be the charge plus 3. An atom's spin or share is that in its Voronoi cell.", "charges_tried": ["+1", "0", "−1"], "site": "4 of 6", "place_angstrom": [6.45, 11.08, 4.79], "bonds_of_the_In_that_was_there_in_r2scan": "O at 2.07, O at 2.07, O at 2.11, O at 2.17, O at 2.24, O at 2.35 Å", "the_host_cells_atoms_by_number_of_bonds_in_r2scan": {"In": {"5": 16, "6": 25, "7": 1}, "O": {"3": 15, "4": 48}}, "structure_before_relaxing_made_from_the_r2scan_host": {"lattice_angstrom": [[11.065, -0.025, -0.082], [-0.024, 11.405, -0.085], [-0.082, -0.088, 11.053]], "positions_angstrom": {"In1": [8.84, 1.53, 5.08], "In2": [5.05, 3.74, 8.71], "In3": [10.46, 8.5, 9.75], "In4": [7.04, 4.01, 0.15], "In5": [0.55, 2.25, 2.66], "In6": [8.77, 4.31, 2.78], "In7": [9.03, 1.55, -0.04], "In8": [5.13, 9.48, 7.34], "In9": [0.95, 8.67, 1.76], "In10": [2.78, 7.56, 5.02], "In11": [10.3, 5.1, -0.12], "In12": [3.5, 0.3, 2.47], "In13": [4.04, 6.33, 2.35], "In14": [0.79, 10.84, 4.86], "In15": [10.57, 0.5, 8.07], "In16": [8.68, 9.42, 6.64], "In17": [0.68, 5.56, 2.95], "In18": [6.05, 3.69, 5.42], "In19": [9.14, 5.66, 5.47], "In20": [1.12, 0.3, 11.08], "In21": [3.44, 1.23, 5.98], "In22": [7.94, 6.73, 8.48], "In23": [7.13, 9.77, 10.16], "In24": [9.36, 10.49, 2.14], "In25": [3.61, 3.4, 1.03], "In26": [8.83, 3.24, 8.22], "In27": [1.51, 9.59, 7.67], "In28": [0.26, 3.2, 5.63], "In29": [6.09, 9.17, 1.9], "In30": [4.16, 6.69, 7.74], "In31": [2.34, 1.89, 8.66], "In32": [6.37, 7.32, 4.93], "In33": [6.74, 1.19, 2.37], "In34": [3.03, 4.42, 5.59], "In35": [4.85, 0.81, 10.42], "In36": [8.91, 7.4, 1.44], "In37": [6.61, 1.07, 7.85], "In38": [2.28, 6.29, -0.33], "In39": [5.52, 6.6, 10.56], "In40": [0.46, 5.95, 7.73], "In41": [3.27, 9.35, 10.58], "O42": [2.46, 5.11, 1.43], "O43": [6.79, 9.26, 5.71], "O44": [5.92, 10.83, 8.83], "O45": [1.77, 0.32, 7.19], "O46": [2.2, 1.81, 1.49], "O47": [1.46, 8.16, 10.7], "O48": [3.85, 5.66, 9.51], "O49": [8.24, 0.14, 3.56], "O50": [5.25, 4.88, 1.05], "O51": [11.07, 9.81, 3.15], "O52": [3.38, 8.84, 8.47], "O53": [11.06, 6.64, 1.18], "O54": [1.44, 3.82, 3.94], "O55": [8.21, 5.45, 1.16], "O56": [10.47, 10.43, 6.42], "O57": [7.01, 3.02, 7.22], "O58": [8.24, 7.32, 6.39], "O59": [6.63, 5.13, 9.47], "O60": [3.58, 2.87, 10.08], "O61": [9.71, 6.15, 3.46], "O62": [7.8, 11.31, 0.62], "O63": [2.48, 11.9, 4.15], "O64": [3.86, 5.81, 4.33], "O65": [0.76, 5.15, 9.63], "O66": [1.99, 7.34, 3.07], "O67": [10.56, 0.79, 1.21], "O68": [7.02, 8.07, 0.27], "O69": [0.31, 10.41, 9.38], "O70": [11.19, 5.28, 5.73], "O71": [10.65, 3.9, 1.74], "O72": [10.04, 2.18, 6.87], "O73": [2.97, 0.06, 9.98], "O74": [0.15, 7.96, 7.95], "O75": [4.93, 11.21, 6.18], "O76": [8.68, 1.02, 8.98], "O77": [7.92, 2.69, 1.58], "O78": [5.33, 7.76, 3.17], "O79": [5.12, 10.16, 11.28], "O80": [4.01, 7.57, 0.57], "O81": [4.88, 1.68, 1.44], "O82": [0.49, 1.75, 9.63], "O83": [9.27, 5.19, 7.66], "O84": [5.41, 10.93, 2.96], "O85": [4.22, 2.85, 4.88], "O86": [8.98, 3.46, 10.27], "O87": [7.91, 0.17, 6.43], "O88": [4.85, 4.81, 6.9], "O89": [4.44, 1.85, 7.85], "O90": [9.27, 6.75, 10.09], "O91": [8.03, 8.84, 2.69], "O92": [10.06, 9.13, 0.68], "O93": [2.37, 6.24, 6.73], "O94": [9.25, 3.55, 4.64], "O95": [10.9, 1.33, 4.36], "O96": [4.63, 7.86, 6.05], "O97": [5.95, 7.7, 8.6], "O98": [6.3, 2.27, 9.95], "O99": [6.77, 1.96, 4.41], "O100": [7.1, 5.35, 4.65], "O101": [8.53, 9.07, 8.74], "O102": [2.01, 3.03, 6.82], "O103": [2.29, 10.34, 1.26], "O104": [1.96, 9.29, 5.66], "B105": [6.45, 11.08, 4.79]}}, "gap_in_hse06_ev": 2.11, "gap_in_r2scan_ev": 1.12, "levels": [{"charges": "+1/0", "above_valence_edge_in_hse06_ev": 0.69, "below_conduction_edge_in_hse06_ev": 1.43, "above_valence_edge_in_r2scan_ev": 0.06, "notes_on_hse06": ["Here a carrier lies mainly on the film's atoms beyond the defect's first neighbours at charge +1, in a trap that the film has anyway or that the defect made."]}, {"charges": "0/−1", "above_valence_edge_in_hse06_ev": null, "below_conduction_edge_in_hse06_ev": null, "notes_on_hse06": ["Here there is no value, as a carrier is spread over the cell at charge −1."]}], "states_in_hse06": [{"charge": "+1", "unpaired_electrons": 1, "carriers": "some trapped elsewhere in the film", "lowest_of_the_charges_tried_at_fermi_levels": "below 0.69 eV", "formation_energy_in_r2scan_ev": -2.04, "correction_included_in_hse06_ev": -0.08, "bonds_of_the_added_B": "O at 1.37, O at 1.38, O at 1.38 Å", "atoms_with_most_spin": [{"atom": "O99", "spin": 0.67, "from_the_added_atom_angstrom": 4.1, "bonds": "In at 2.14, In at 2.20, In at 2.28 Å"}, {"atom": "O94", "spin": 0.31, "from_the_added_atom_angstrom": 4.9, "bonds": "In at 2.09, In at 2.25, In at 2.41, In at 2.42 Å"}], "other_minima": [{"uncorrected_energy_over_this_in_hse06_ev": 0.2, "unpaired_electrons": 1}], "unpaired_electrons_tried_in_either_method": [1], "starts": {"HSE06": 3, "r²SCAN": 12}, "largest_force_ev_per_angstrom": 0.027, "relaxed_positions_of_atoms_that_moved_over_0.15_angstrom": {"In1": [9.04, 1.2, 5.15], "In3": [10.38, 8.5, 9.88], "In6": [8.71, 4.1, 2.76], "In8": [5.14, 9.44, 7.56], "In10": [3.01, 7.68, 4.95], "In16": [9.03, 9.21, 6.82], "In18": [6.14, 3.95, 5.49], "In21": [3.79, 1.23, 5.81], "In23": [7.06, 9.64, 10.25], "In24": [9.49, 10.64, 2.08], "In26": [8.89, 3.36, 8.14], "In29": [5.95, 9.26, 2.1], "In31": [2.43, 1.79, 8.52], "In32": [6.52, 7.68, 4.83], "In36": [8.69, 7.33, 1.78], "In37": [6.69, 1.22, 8.01], "In38": [2.14, 6.29, -0.26], "In40": [0.42, 6.11, 7.64], "O43": [7.03, 9.69, 5.95], "O45": [1.6, 0.19, 7.19], "O49": [8.38, 0.33, 3.42], "O53": [11.32, 6.51, 1.07], "O56": [10.04, 10.85, 6.17], "O57": [6.99, 3.18, 7.3], "O62": [7.93, 11.16, 0.56], "O63": [2.64, 11.86, 4.21], "O65": [0.66, 5.31, 9.53], "O68": [6.91, 8.05, 0.54], "O74": [-0.11, 8.15, 7.82], "O75": [5.05, 10.92, 5.99], "O77": [7.9, 2.55, 1.37], "O78": [4.9, 8.01, 3.37], "O82": [0.63, 1.76, 9.56], "O83": [9.18, 5.32, 7.6], "O85": [4.47, 2.91, 4.84], "O87": [7.14, 0.68, 5.99], "O89": [4.49, 1.73, 7.74], "O91": [7.66, 8.52, 3.17], "O92": [9.93, 8.9, 0.96], "O94": [9.12, 3.4, 4.69], "O95": [11.05, 1.36, 4.33], "O96": [4.82, 7.89, 6.18], "O97": [5.95, 7.76, 8.79], "O99": [7.05, 2.95, 3.83], "O100": [7.07, 5.63, 4.74], "O102": [2.12, 2.91, 6.68], "B105": [6.42, 10.9, 5.8]}}, {"charge": "0", "unpaired_electrons": 0, "lowest_of_the_charges_tried_at_fermi_levels": "above 0.69 eV", "formation_energy_in_r2scan_ev": -1.98, "bonds_of_the_added_B": "O at 1.36, O at 1.37, O at 1.39 Å", "unpaired_electrons_tried_in_either_method": [0], "starts": {"HSE06": 1, "r²SCAN": 7}, "largest_force_ev_per_angstrom": 0.021, "relaxed_positions_of_atoms_that_moved_over_0.15_angstrom": {"In6": [8.58, 4.11, 2.84], "In8": [5.14, 9.43, 7.54], "In10": [3.03, 7.65, 4.96], "In16": [9.08, 9.14, 6.8], "In18": [6.11, 3.87, 5.41], "In21": [3.71, 1.08, 5.88], "In23": [7.06, 9.61, 10.23], "In24": [9.46, 10.63, 2.07], "In29": [5.92, 9.25, 2.08], "In31": [2.42, 1.84, 8.53], "In32": [6.54, 7.62, 4.79], "In33": [6.64, 1.24, 2.57], "In36": [8.7, 7.33, 1.76], "In37": [6.69, 1.21, 8.0], "In38": [2.15, 6.29, -0.25], "O43": [7.11, 9.64, 5.91], "O49": [8.32, 0.29, 3.41], "O53": [11.33, 6.5, 1.09], "O56": [10.34, 10.63, 6.33], "O57": [7.01, 3.16, 7.27], "O62": [7.92, 11.12, 0.52], "O65": [0.67, 5.28, 9.57], "O68": [6.9, 8.04, 0.52], "O74": [-0.06, 8.1, 7.85], "O75": [5.15, 10.9, 5.98], "O77": [7.84, 2.55, 1.39], "O78": [4.91, 7.97, 3.36], "O82": [0.59, 1.75, 9.52], "O85": [4.38, 2.81, 4.93], "O87": [7.27, 0.61, 6.05], "O89": [4.51, 1.73, 7.75], "O91": [7.64, 8.52, 3.14], "O92": [9.92, 8.91, 0.92], "O94": [9.42, 3.63, 4.68], "O96": [4.86, 7.88, 6.16], "O97": [5.96, 7.75, 8.78], "O99": [7.14, 2.74, 3.95], "O100": [7.11, 5.55, 4.66], "B105": [6.52, 10.86, 5.81]}}, {"charge": "−1", "unpaired_electrons": 1, "carriers": "some spread over the cell", "bonds_of_the_added_B": "O at 1.36, O at 1.37, O at 1.39 Å", "atoms_with_most_spin": [{"atom": "In22", "spin": 0.02, "from_the_added_atom_angstrom": 5.2, "bonds": "O at 2.08, O at 2.16, O at 2.22, O at 2.25, O at 2.27, O at 2.44 Å"}], "unpaired_electrons_tried_in_either_method": [1], "starts": {"HSE06": 2, "r²SCAN": 10}, "largest_force_ev_per_angstrom": 0.027, "relaxed_positions_of_atoms_that_moved_over_0.15_angstrom": {"In6": [8.58, 4.12, 2.85], "In8": [5.15, 9.43, 7.55], "In10": [3.03, 7.66, 4.96], "In16": [9.07, 9.15, 6.8], "In18": [6.11, 3.87, 5.42], "In21": [3.7, 1.09, 5.88], "In23": [7.06, 9.62, 10.24], "In24": [9.45, 10.63, 2.08], "In29": [5.92, 9.26, 2.09], "In32": [6.54, 7.62, 4.79], "In33": [6.64, 1.24, 2.58], "In36": [8.7, 7.34, 1.76], "In37": [6.68, 1.22, 8.01], "In38": [2.15, 6.29, -0.25], "O43": [7.11, 9.65, 5.92], "O49": [8.32, 0.29, 3.43], "O53": [11.33, 6.51, 1.1], "O56": [10.33, 10.65, 6.32], "O57": [7.01, 3.17, 7.27], "O62": [7.91, 11.13, 0.53], "O65": [0.66, 5.28, 9.57], "O68": [6.9, 8.04, 0.53], "O74": [-0.07, 8.11, 7.85], "O75": [5.14, 10.91, 5.98], "O77": [7.84, 2.55, 1.4], "O78": [4.9, 7.98, 3.37], "O85": [4.37, 2.82, 4.94], "O87": [7.26, 0.62, 6.05], "O89": [4.51, 1.74, 7.75], "O91": [7.64, 8.52, 3.15], "O92": [9.92, 8.91, 0.92], "O94": [9.41, 3.64, 4.68], "O96": [4.86, 7.88, 6.16], "O97": [5.95, 7.75, 8.78], "O99": [7.13, 2.74, 3.96], "O100": [7.11, 5.55, 4.65], "B105": [6.51, 10.87, 5.81]}}]}